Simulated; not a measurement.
{"material": "amorphous Si₈₉Al₁₁ oxynitride with 10% N", "family": "silicate glasses and oxynitrides", "design": {"base": "Si", "second": "Al", "second_percent": 11, "third": null, "third_percent": 0, "fourth": null, "fourth_percent": 0, "nitrogen": 10}, "nominal_atomic_percent": {"Al": 3.86, "N": 6.49, "O": 58.45, "Si": 31.2}, "method": "One cell of this glass, which learned potentials quenched from the melt and DFT then relaxed. One cell's values scatter about the glass's. Springs kept the hot anions from pairing. So fast a quench leaves more disorder than a real glass has, and the composition may really crystallise or unmix. VASP then calculated the cells in r²SCAN+rVV10 at one k-point, without spin. A cell counts as relaxed if no force is over 0.15 eV/Å. A learned potential proposes how the ions follow a strain or a field, and directions in which it slides are pinned. That can leave one cell's modulus a fifth too high. The moduli are Voigt's averages, an upper bound. Neighbours are counted within 1.32 times the cation's usual distance to its three nearest anions, and their means are over the cations. The mean bond length averages each kind of bond's median. The formation energy is from the elements' crystals and molecules, whose runs had their own cutoff and k-meshes, with no correction. The electrons' responses are plain r²SCAN's. The spectrum is of independent electrons on a finer mesh, with the empty bands raised by HSE06's shift. Tauc's line is fitted where α is 30,000 to 200,000 per cm, and no gap is given where it ends well below the cells' lowest transitions. The index is at 633 nm, from ε∞ in a finite field, with that spectrum's dispersion.", "check_against_measurements": {"summary": "Against measurements on dense films and bulk glasses of oxides and oxynitrides, this method's mean error, and its root-mean-square error in a change, were: density 1% low and 5% (45 cases); Young's modulus 18% low and 21% (29 cases); index 1% high and 3% (34 cases); dielectric constant κ 3% low and 37% (76 cases); Tauc gap 13% low and 23% (31 cases, and 1 with no value). Over amorphous materials of all sorts, they were 1% high and 2% for 50 bond lengths, and 1% high and 13% for 53 coordination numbers. No formation energy or thermal conductivity was compared.", "properties": {"density": {"bar": "met", "least_change_taken_as_resolved": "12%"}, "Young's modulus": {"bar": "missed, with an error in a change of 21% (23% among films), against a bar of 11% and 64% for predicting no change", "least_change_taken_as_resolved": "26%"}, "refractive index": {"bar": "missed, with an error in a change of 4.1% among films, against a bar of 3.5% and 19% for predicting no change", "least_change_taken_as_resolved": "7%"}, "dielectric constant κ": {"bar": "missed, with an error in a change of 37% (45% among films), against a bar of 15% and 90% for predicting no change", "least_change_taken_as_resolved": "57%"}, "Tauc gap": {"bar": "missed, with an error in a change of 23%, against a bar of 9% and 39% for predicting no change", "least_change_taken_as_resolved": "26%"}, "mean bond length": {"bar": "missed, with an error in a change of 2.7% among films, against a bar of 2% and 22% for predicting no change", "least_change_taken_as_resolved": "4%"}, "mean coordination number": {"bar": "missed, with an error in a change of 13% (15% among films), against a bar of 10% and 69% for predicting no change", "least_change_taken_as_resolved": "17%"}}}, "atoms_in_the_cell": {"Al": 4, "N": 6, "O": 57, "Si": 30}, "density_g_per_cm3": 2.422, "youngs_modulus_gpa": 86.893, "mean_coordination": 3.941, "mean_bond_length_angstrom": 1.65, "formation_energy_ev_per_atom": -2.738, "static_dielectric_constant": 4.747, "refractive_index": 1.546, "tauc_gap_ev": 5.718, "bulk_modulus_gpa": 47.328, "shear_modulus_gpa": 36.387, "electronic_dielectric_constant": 2.358, "hse06_gap_between_levels_at_gamma_ev": 4.936, "failures": [], "structure_from_the_learned_potential": {"cubic_cell_side_angstrom": 11.02, "positions_angstrom": {"Al": [[6.045, 3.25, 5.836], [7.884, 2.604, 9.294], [4.01, 3.668, 8.464], [4.458, 5.767, 5.975]], "N": [[9.989, 6.431, 4.523], [3.202, 3.264, 2.966], [5.237, 4.37, 7.121], [7.831, 10.475, 10.993], [6.554, 6.615, 8.457], [9.916, 9.23, 0.356]], "O": [[7.196, 2.199, 6.514], [1.402, 8.837, 1.845], [10.772, 10.756, 2.417], [2.431, 6.239, 10.127], [7.524, 4.107, 8.554], [9.366, 2.233, 8.403], [7.363, 6.555, 3.709], [1.914, 8.251, 6.443], [1.047, 1.969, 1.749], [10.503, 4.317, 7.276], [5.315, 0.268, 10.64], [0.232, 8.831, 4.533], [0.76, 2.016, 7.337], [7.538, 8.685, 2.048], [9.721, 2.126, 2.908], [7.126, 0.902, 8.81], [9.93, 2.43, 5.609], [3.942, 9.856, 5.457], [10.527, 9.139, 6.951], [2.527, 8.846, 10.143], [4.273, 2.549, 0.278], [1.291, 6.403, 2.92], [5.511, 4.218, 1.768], [7.487, 7.744, 10.704], [0.138, 4.915, 9.818], [9.631, 10.469, 8.99], [8.417, 10.85, 6.745], [4.521, 2.032, 8.784], [3.882, 9.993, 8.203], [5.656, 2.965, 4.211], [3.215, 8.082, 3.753], [9.25, 6.26, 8.545], [3.169, 0.986, 6.753], [8.503, 4.181, 4.328], [1.421, 10.668, 8.34], [4.803, 7.508, 10.267], [5.202, 4.501, 9.819], [7.919, 6.041, 6.218], [5.752, 0.073, 6.724], [2.438, 3.85, 9.086], [3.183, 5.953, 7.179], [0.089, 4.125, 3.809], [1.824, 4.177, 0.645], [8.234, 8.438, 7.62], [1.112, 10.844, 5.803], [4.91, 7.421, 5.802], [5.796, 8.829, 3.861], [10.036, 8.098, 2.516], [10.062, 1.034, 0.297], [1.417, 5.814, 5.417], [6.973, 2.845, 10.835], [4.549, 5.196, 4.319], [0.686, 6.546, 7.873], [3.284, 7.283, 1.287], [2.842, 0.474, 10.248], [8.465, 8.714, 4.507], [6.27, 9.363, 9.114]], "Si": [[4.197, 1.347, 10.202], [2.294, 7.638, 2.512], [7.146, 0.736, 7.106], [1.596, 0.692, 7.078], [9.208, 9.723, 7.608], [9.909, 8.069, 4.11], [1.82, 6.643, 6.75], [8.184, 8.893, 0.603], [0.767, 9.286, 5.973], [10.633, 5.475, 8.39], [4.687, 3.931, 3.288], [4.454, 8.498, 4.73], [10.315, 2.713, 7.191], [6.602, 10.731, 9.906], [6.244, 7.813, 9.639], [3.251, 7.486, 10.706], [0.475, 5.679, 4.134], [5.595, 3.55, 0.289], [8.053, 6.839, 7.641], [10.625, 1.244, 1.856], [9.486, 10.692, 10.587], [6.197, 4.958, 8.507], [2.664, 10.189, 9.27], [10.871, 9.255, 1.763], [9.814, 3.172, 4.172], [1.725, 4.788, 10.168], [7.222, 8.188, 3.543], [4.195, 10.722, 6.778], [2.137, 3.14, 1.814], [8.426, 5.774, 4.68]]}}, "structure_relaxed_by_dft": {"cubic_cell_side_angstrom": 11.01, "positions_angstrom": {"Al": [[6.029, 3.252, 5.822], [7.873, 2.606, 9.29], [4.002, 3.654, 8.461], [4.464, 5.772, 5.995]], "N": [[9.987, 6.421, 4.535], [3.191, 3.298, 2.984], [5.23, 4.358, 7.123], [7.831, 10.463, 10.966], [6.534, 6.612, 8.439], [9.914, 9.218, 0.35]], "O": [[7.188, 2.214, 6.505], [1.406, 8.821, 1.857], [10.763, 10.737, 2.412], [2.422, 6.221, 10.114], [7.522, 4.115, 8.558], [9.352, 2.238, 8.402], [7.37, 6.552, 3.697], [1.926, 8.259, 6.448], [1.051, 1.965, 1.761], [10.48, 4.325, 7.257], [5.304, 0.259, 10.631], [0.251, 8.81, 4.522], [0.757, 2.025, 7.33], [7.535, 8.683, 2.035], [9.71, 2.119, 2.903], [7.12, 0.91, 8.799], [9.912, 2.414, 5.606], [3.944, 9.86, 5.44], [10.516, 9.131, 6.928], [2.512, 8.827, 10.126], [4.261, 2.545, 0.285], [1.296, 6.381, 2.924], [5.5, 4.224, 1.771], [7.47, 7.74, 10.685], [0.125, 4.908, 9.803], [9.629, 10.46, 8.971], [8.415, 10.853, 6.732], [4.515, 2.022, 8.784], [3.875, 9.983, 8.19], [5.658, 2.943, 4.195], [3.214, 8.059, 3.76], [9.231, 6.267, 8.534], [3.17, 0.994, 6.748], [8.497, 4.173, 4.317], [1.415, 10.66, 8.323], [4.789, 7.498, 10.249], [5.19, 4.496, 9.817], [7.896, 6.024, 6.209], [5.752, 0.079, 6.72], [2.428, 3.83, 9.08], [3.192, 5.965, 7.2], [0.096, 4.111, 3.827], [1.806, 4.171, 0.65], [8.219, 8.435, 7.591], [1.108, 10.845, 5.789], [4.91, 7.427, 5.816], [5.791, 8.815, 3.851], [10.031, 8.075, 2.512], [10.067, 1.029, 0.291], [1.44, 5.815, 5.421], [6.962, 2.839, 10.825], [4.585, 5.189, 4.348], [0.678, 6.551, 7.863], [3.279, 7.265, 1.284], [2.83, 0.461, 10.247], [8.467, 8.711, 4.497], [6.259, 9.36, 9.091]], "Si": [[4.184, 1.338, 10.204], [2.295, 7.618, 2.516], [7.144, 0.749, 7.095], [1.594, 0.703, 7.065], [9.201, 9.717, 7.59], [9.91, 8.056, 4.106], [1.829, 6.65, 6.756], [8.183, 8.885, 0.591], [0.773, 9.283, 5.963], [10.612, 5.48, 8.378], [4.692, 3.934, 3.291], [4.453, 8.493, 4.728], [10.297, 2.716, 7.185], [6.595, 10.725, 9.891], [6.228, 7.81, 9.618], [3.24, 7.47, 10.691], [0.484, 5.666, 4.148], [5.584, 3.546, 0.294], [8.033, 6.837, 7.624], [10.618, 1.237, 1.855], [9.486, 10.68, 10.569], [6.188, 4.954, 8.5], [2.653, 10.174, 9.256], [10.864, 9.235, 1.758], [9.803, 3.159, 4.169], [1.712, 4.772, 10.158], [7.223, 8.186, 3.53], [4.196, 10.717, 6.767], [2.129, 3.15, 1.834], [8.422, 5.764, 4.676]]}}, "run_times": ["melt and quench on the learned potential PET-MAD-S 1.6 (with VASP's single points, to correct its pressure), 6 runs (97 to 100 atoms): 5,489 to 6,370 s each on 4 vCPUs (AMD EPYC).", "r²SCAN+rVV10 relaxation in VASP, 6 runs (97 to 100 atoms): 258 to 572 s each on 16 vCPUs (AMD EPYC).", "r²SCAN response to a field in VASP, 4 runs (97 to 100 atoms): 805 to 2,055 s each on 16 vCPUs (AMD EPYC, Intel Xeon).", "r²SCAN response to a field in VASP (again, by damped steps, as the Born charges had missed their sum rule), 3 runs (97 to 100 atoms): 1,116 to 1,960 s each on 16 vCPUs (AMD EPYC, Intel Xeon).", "r²SCAN+rVV10 force constants in VASP, 4 runs (97 to 100 atoms): 421 to 723 s each on 16 vCPUs (AMD EPYC).", "r²SCAN+rVV10 elastic constants in VASP, 6 runs (97 to 100 atoms): 551 to 983 s each on 16 vCPUs (AMD EPYC).", "HSE06 levels in VASP, 4 runs (97 to 100 atoms): 91 to 182 s each on 16 vCPUs (AMD EPYC).", "r²SCAN optical spectrum in VASP, 4 runs (97 to 100 atoms): 405 to 739 s each on 16 vCPUs (AMD EPYC, Intel Xeon)."]}